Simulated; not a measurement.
{"formula": "ThP4O12", "space_group": "P-1", "property": "orbital make-up of the electronic states", "method": {"name": "r²SCAN, with Löwdin's projections of the states", "program": "our DFT code", "known_error": "In our tests on 61 crystals, our DFT code and VASP agreed within 0.05 eV on a centre and 1 point on a share nine times in ten, but another choice of orbitals often changes a share by 10 to 60% of itself, and typically moves a centre by 0.1 eV, or by 0.3 for an early metal's d and 0.7 for a metal's p."}, "notes": ["Our DFT code projects the states on free atoms' orbitals, made orthogonal by Löwdin's method, and our own script averages over energy, so counts and shares are approximate.", "A shell's centre is the mean energy of the middle 80% of its filled states, over all its element's atoms, and its marks are the means around their 10% and 90% points. Its count includes its share of the bonds, so a formally empty shell has one too.", "Energies are from the valence-band top, and states are counted down to −12 eV. A shell may have gaps between its marks, so its centre is a mean and needn't be a level. Weight in a distant band can pull a mark far out, and the centre too.", "The shares of the highest filled and the lowest empty state are means over any states that are degenerate with them. Those within 0.3 eV can differ, since a flatter band nearby can outweigh that state.", "In reality the 5f states of Th are much changed by spin–orbit coupling and by correlation, which are left out, so their figures are only a rough guide.", "The rest of the states lies in shells that aren't named, such as most elements' outer s, or in no orbital, as between the atoms. Most metals' empty p shells aren't projected on, so their neighbours' counts and shares take in part of that weight.", "The d shell of Th is wide enough to take in part of the neighbours' states, so its weight in the filled states can be too high.", "The f shell of Th is empty in the free atom, so its count is mixed in from other states, and its weight in the filled states depends much on the projection.", "r²SCAN puts the empty f levels of Th too low, so their share of the lowest empty states can be too high.", "These states are calculated without spin–orbit coupling, which would split Th 5f and Th 6d.", "The remaining notes are on the crystal's structure and ground state.", "The gap in r²SCAN is typically 20 to 30% too narrow, by our tests.", "With spin–orbit coupling a gap in r²SCAN is usually too narrow, so it needn't be nearer the real one than the gap without."], "caution": "Some of these results are doubtful; see the notes after them.", "values": {"filled_shells": {"Th 6d": {"electrons_per_atom": 1.3, "centre_eV": -4.03, "lower_mark_eV": -6.1, "upper_mark_eV": -1.3}, "Th 5f": {"electrons_per_atom": 0.5, "centre_eV": -2.53, "lower_mark_eV": -5.4, "upper_mark_eV": -0.6}, "P 3p": {"electrons_per_atom": 1.1, "centre_eV": -5.7, "lower_mark_eV": -10.1, "upper_mark_eV": -1.9}, "O 2p": {"electrons_per_atom": 4.9, "centre_eV": -2.76, "lower_mark_eV": -7.1, "upper_mark_eV": -0.5}}, "shares_within_0.3_eV_of_the_valence_band_top_percent": {"O 2p": 97, "P 3p": 1, "the rest": 2}, "shares_within_0.3_eV_of_the_conduction_band_bottom_percent": {"Th 5f": 93, "O 2p": 2, "Th 6d": 2, "P 3p": 1, "the rest": 2}, "shares_of_the_highest_filled_state_percent": {"O 2p": 97, "P 3p": 1, "the rest": 2}, "shares_of_the_lowest_empty_state_percent": {"Th 5f": 94, "P 3p": 2, "O 2p": 1, "Th 6d": 1, "the rest": 2}}, "structure": {"cell": {"a": 8.272, "b": 8.814, "c": 14.698, "alpha": 78.44, "beta": 74.81, "gamma": 62.29}, "sites": [["Th", "2i", 0.0926, 0.1609, 0.1098], ["Th", "2i", 0.3726, 0.3268, 0.3921], ["P", "2i", 0.1124, 0.3522, 0.6413], ["P", "2i", 0.1196, 0.0784, 0.3687], ["P", "2i", 0.2347, 0.7459, 0.4952], ["P", "2i", 0.2485, 0.0133, 0.7432], ["P", "2i", 0.2662, 0.7224, 0.0204], ["P", "2i", 0.303, 0.469, 0.7463], ["P", "2i", 0.3768, 0.3744, 0.1231], ["P", "2i", 0.3969, 0.134, 0.8671], ["O", "2i", 0.0742, 0.4979, 0.3468], ["O", "2i", 0.0904, 0.7917, 0.5936], ["O", "2i", 0.0924, 0.2011, 0.7173], ["O", "2i", 0.1343, 0.0668, 0.267], ["O", "2i", 0.1296, 0.5945, 0.8004], ["O", "2i", 0.1291, 0.9003, 0.4232], ["O", "2i", 0.1549, 0.9243, 0.8179], ["O", "2i", 0.1616, 0.6765, 0.9708], ["O", "2i", 0.1653, 0.8834, 0.0684], ["O", "2i", 0.2013, 0.2873, 0.5461], ["O", "2i", 0.2197, 0.3574, 0.1021], ["O", "2i", 0.2246, 0.1769, 0.9417], ["O", "2i", 0.2438, 0.5886, 0.4671], ["O", "2i", 0.2544, 0.1226, 0.3934], ["O", "2i", 0.2592, 0.3863, 0.6745], ["O", "2i", 0.3568, 0.5665, 0.096], ["O", "2i", 0.3578, 0.9284, 0.6544], ["O", "2i", 0.3844, 0.0541, 0.7825], ["O", "2i", 0.4098, 0.745, 0.5042], ["O", "2i", 0.4097, 0.3063, 0.8143], ["O", "2i", 0.4137, 0.3222, 0.2207], ["O", "2i", 0.421, 0.9806, 0.1052], ["O", "2i", 0.445, 0.5276, 0.6896], ["O", "2i", 0.4432, 0.7341, 0.9504]], "relaxed_in": "r²SCAN", "starting_structure": "a calculated one from the Materials Project"}, "ground_state": {"method": "r²SCAN", "program": "our DFT code", "energy_above_hull_meV_per_atom": 0, "magnetic_order": "none"}, "notes_on_the_results": {"notes": ["What a shell has below the lowest energy that is counted, as in the 2s bands of N, O and F, is left out, so its count can be short. That limit may run through a band here, so the marks and centres of P 3p may depend on it.", "The remaining notes are on the crystal's structure and ground state.", "The ground state's band edges weren't searched for again with spin–orbit coupling, so its gap with that may be too wide."]}, "run_times": {"this_property": ["Our DFT code, r²SCAN single point with density of states (68 atoms, 48 k-points, 224-point k-mesh for the density of states): 8.3 min on 16 vCPUs (AMD EPYC)."]}}